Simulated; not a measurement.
{"formula": "YCuSi", "space_group": "I4_1md", "property": "band gap", "method": {"name": "HSE06, without phonons or spin–orbit coupling", "program": "dft", "known_error": "In our tests HSE06 closed several narrow gaps, of up to 0.3 eV, and an optical one of 0.75 eV. A zero can also be false where the real crystal has a lower symmetry."}, "structure": {"cell": {"a": 4.026, "c": 13.886}, "sites": [["Y", "4a", 0, 0, 0], ["Cu", "4a", 0, 0, 0.4153], ["Si", "4a", 0, 0, 0.5835]], "relaxed_in": "r²SCAN", "starting_structure": "a calculated one from the Alexandria database"}, "values": {"band_gap_eV": 0.0}, "ground_state": {"method": "r²SCAN", "program": "dft", "energy_above_hull_meV_per_atom": 32, "band_gap_eV": 0.0, "magnetic_order": "none"}, "notes_on_the_results": {"notes": ["The remaining notes are on the crystal's structure and ground state.", "The crystal lies 32 meV per atom above another structure of this formula, a measured one (COD 1542223) in space group P6_3/mmc."]}, "run_times": {"this_property": ["HSE06 single point with band energies (6 atoms, 147 k-points, bands at 9 k-points): 33 s on 16 vCPUs (Intel Xeon)."]}}